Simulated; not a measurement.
{"formula": "Ti8IrAl2", "space_group": "Immm", "property": "plasma frequency and Fermi velocity", "method": {"name": "r²SCAN", "program": "The DFT code and BoltzTraP2 26.3.1", "known_error": "In our tests on 28 metals, its plasma frequencies missed the measured ones by 13% in the median and were mostly too high, most of all in the magnets Fe and FeSn, at 1.7 and 2.6 times the measured."}, "notes": ["BoltzTraP2 interpolated the bands from 672 irreducible k-points. The sums over the Fermi surface are at 300 K, without spin–orbit coupling. The plasma frequency is Drude's, unscreened. All electrons are taken to have one mean free path λ, which isn't calculated. Correlations that make electrons heavier are left out.", "These are the figures of the magnetic order that is given, and can change much with that order.", "The remaining notes are on the crystal's structure and ground state.", "r²SCAN can give a metal moments that are too large, or that the real one lacks, and can choose the wrong order."], "structure": {"cell": {"a": 4.516, "b": 6.167, "c": 13.308}, "sites": [["Ti", "4g", 0, 0.2691, 0], ["Ti", "4i", 0, 0, 0.1737], ["Ti", "8l", 0, 0.2306, 0.3614], ["Ir", "2b", 0, 0.5, 0.5], ["Al", "4j", 0.5, 0, 0.3121]], "relaxed_in": "r²SCAN", "starting_structure": "a calculated one from the Alexandria database"}, "values": {"plasma_frequency_eV": 1.95, "rms_fermi_velocity_1e5_m_per_s": 1.83, "resistivity_times_mean_free_path_1e-16_ohm_m2": 25.6, "lowest_plasma_frequency_eV": 1.37, "highest_plasma_frequency_eV": 2.32, "resistivity_times_mean_free_path_along_best_axis_1e-16_ohm_m2": 18.9, "resistivity_times_mean_free_path_along_worst_axis_1e-16_ohm_m2": 49.8}, "ground_state": {"method": "r²SCAN", "program": "dft", "energy_above_hull_meV_per_atom": 77, "magnetic_order": "antiferromagnetic"}, "notes_on_the_results": {"notes": ["The plasma frequency is 2.32 eV along a, 2.03 along b and 1.37 along c, with a root mean square of 1.95. On their own k-mesh, these sums have 0.73 states per eV and atom at the Fermi level.", "The resistivity times λ is 18.9 × 10⁻¹⁶ Ω m² along a, 22.8 along b and 49.8 along c, with a harmonic mean of 25.6."]}, "run_times": {"this_property": ["r²SCAN single point with band energies, 8 runs (22 atoms, 240 k-points, spin-polarised): from 44 s (bands at 264 k-points) to 2.5 min (bands at 320 k-points) on 16 vCPUs, summing to 11 min.", "BoltzTraP2, band interpolation and Boltzmann transport, 4 runs (22 atoms, 30 bands): from 4 s (115 irreducible k-points) to 8 s (264 irreducible k-points) on 4 vCPUs, summing to 24 s.", "Together these used 2.9 vCPU-hours."]}}